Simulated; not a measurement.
{"formula": "RbK2YCl6", "space_group": "R3", "property": "effective masses", "method": {"name": "r²SCAN+rVV10 without spin–orbit coupling or phonons, as the bare bands' conductivity masses, averaged over each edge's carriers at 300 K", "program": "The DFT code and BoltzTraP2 26.3.1"}, "notes": ["A carrier's mass is the harmonic mean over directions.", "The distance to the next band is the least at one k-point, among the states within 0.1 eV of the edge.", "A density-of-states mass gives the effective density of states at 300 K, and can lie under the conductivity mass where a band isn't parabolic.", "Coordinates of k are in the reciprocal axes of the conventional cell.", "The remaining notes are on the crystal's structure and ground state.", "The gap of a halide in r²SCAN+rVV10 is typically 25 to 35% too narrow, by our tests."], "caution": "Some of these results are doubtful; see the notes after them.", "values": {"electron_mass_mₑ": 12, "electron_masses_by_direction_mₑ": {"in the ab plane": 12, "along c": 12}, "electron_density_of_states_mass_mₑ": 4.8, "effective_density_of_conduction_states_at_300_K_per_cm3": 2.7e+20, "conduction_bottom_at": "Γ", "distance_to_the_next_conduction_band_eV": 0.01, "hole_mass_mₑ": 30, "hole_masses_by_direction_mₑ": {"in the ab plane": 29, "along c": 35}, "hole_density_of_states_mass_mₑ": 31, "effective_density_of_valence_states_at_300_K_per_cm3": 4.4e+21, "valence_top_at": "zone-boundary point k = (0.5, 0, 0.5)", "distance_to_the_next_valence_band_eV": 0.0}, "structure": {"cell": {"a": 7.676, "c": 19.525}, "sites": [["Rb", "3a", 0, 0, 0], ["K", "3a", 0, 0, 0.2077], ["K", "3a", 0, 0, 0.7209], ["Y", "3a", 0, 0, 0.5113], ["Cl", "9b", 0.0024, 0.7317, 0.5961], ["Cl", "9b", 0.0616, 0.3567, 0.1067]], "relaxed_in": "r²SCAN+rVV10", "starting_structure": "a calculated one from the Alexandria database"}, "ground_state": {"method": "r²SCAN+rVV10", "program": "dft", "energy_above_hull_meV_per_atom": 45, "magnetic_order": "none"}, "notes_on_the_results": {"notes": ["HSE06 puts the valence top near k = (0.28, 0.43, 0.36), so the holes' masses may differ from these.", "With spin–orbit coupling the conduction bottom is at a point near k = (0.33, −0.08, 0.17), so the electrons' masses may differ from these."], "on_the_method": {"known_error": "We have no test on bands as narrow as its electrons' and holes', whose masses depend strongly on the functional, and whose real carriers often hop as small polarons."}}, "run_times": {"this_property": ["r²SCAN+rVV10 single point with band energies (10 atoms, 3×3×3 k-mesh, bands at 35 k-points): 15 s on 4 vCPUs (Intel Xeon).", "r²SCAN+rVV10 single point with band energies, 4 runs (10 atoms, 3×3×3 k-mesh): from 8 s (bands at 58 k-points) to 32 s (bands at 320 k-points) on 16 vCPUs (Intel Xeon), summing to 89 s.", "BoltzTraP2, band interpolation and Boltzmann transport (10 atoms, 13 bands, 227 irreducible k-points): 5 s on 4 vCPUs (AMD EPYC).", "Together these used 25 vCPU-minutes."]}}